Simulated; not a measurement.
{"formula": "Bi14O16(SeO4)5", "space_group": "C2", "property": "point defect", "of": {"defect": "N on O's site", "site": ["O", "4c", 0.1938, 0.7643, 0.9525]}, "method": {"name": "r²SCAN supercell at one k-point, searched from several starting structures in PBEsol, corrected for its size, and set against HSE06's band edges", "program": "VASP 6.6.1, with our DFT code for the band edges and the permittivity, and pydefect 0.10.1 for the correction", "known_error": "Twenty-four acceptors' levels were 0.26 eV from measured ones on average, and mostly too deep; formation energies were 0.5 eV off for Schottky and Frenkel pairs, nearly all in halides, and a like calculation of neutral oxygen vacancies was 0.8 eV off."}, "notes": ["Charges from +1 to −1 were calculated, in a supercell of 110 atoms whose images lie 10.1 Å apart. There, at one mean-value k-point, away from Γ, VASP relaxed eleven defect structures with PBEsol, and then, with r²SCAN, the best at each charge that the defect held. A relaxation stops, often at its first step in the second functional, once it is predicted to gain under 4 meV more in the first or 8 meV in the second, and that gain is counted. One that runs out of steps may have up to 50 meV left. The size correction (after Kumagai and Oba) uses a static permittivity of 22 to 47 by axis. Of three sites it is on the one that is lowest at a charge of −1, by 0.34 and 0.54 eV in PBEsol. Its other charges were started only there, and on another site its levels may differ. Of the 19 sites that O has, only three were calculated.", "The remaining notes are on the crystal's structure and ground state.", "With spin–orbit coupling a gap in r²SCAN is usually too narrow, so it needn't be nearer the real one than the gap without."], "caution": "Some of these results are doubtful; see the notes after them.", "values": {"host_band_gap_eV": 3.86, "stable_charges": [1, 0, -1], "transition_levels": [{"charges": "+1/0", "above_valence_band_eV": 1.13, "below_conduction_band_eV": 2.73}, {"charges": "0/-1", "above_valence_band_eV": 1.23, "below_conduction_band_eV": 2.62}], "formation_energy_with_fermi_level_at_valence_band_top_eV": {"+1": 3.92, "0": 5.05, "-1": 6.28}, "formation_energy_with_fermi_level_in_mid_gap_eV": 4.35, "growth_for_these_energies": {"chemical_potentials_from_elements_at_0_K_eV": {"N": -1.03, "O": -0.29}, "in_equilibrium_with": ["N₂ gas at 1000 K and 1 bar", "solid Bi₁₀O₁₂(SeO₄)₃ (structure by analogy)", "solid Bi₂O₂(SeO₃) from the Materials Project"]}, "unpaired_electrons": {"+1": 0, "0": 1, "-1": 0}, "capture_of_a_carrier": {"charge_before": 0, "captures": "electron", "zero_phonon_line_eV": 2.62, "relaxation_energy_eV": 0.75, "mean_phonon_energy_meV": 59, "huang_rhys_factor": 12.7, "classical_barrier_to_nonradiative_capture_eV": 1.17, "emission_peak_if_radiative_eV": 1.87, "emission_width_at_300_K_eV": 0.55}}, "structure": {"cell": {"a": 35.095, "b": 5.72, "c": 8.316, "beta": 101.44}, "sites": [["Bi", "4c", 0.0262, 0.0028, 0.3217], ["Bi", "4c", 0.0513, 0.499, 0.6129], ["Bi", "4c", 0.1021, 0.4945, 0.2621], ["Bi", "4c", 0.1314, 0.9895, 0.5538], ["Bi", "4c", 0.1788, 0.0031, 0.2172], ["Bi", "4c", 0.2107, 0.5707, 0.5323], ["Bi", "4c", 0.2441, 0, 0.8178], ["Se", "2a", 0, 0.4949, 0], ["Se", "4c", 0.0796, 0.0038, 0.938], ["Se", "4c", 0.1682, 0.5238, 0.893], ["O", "2b", 0, 0.2317, 0.5], ["O", "2b", 0, 0.7249, 0.5], ["O", "4c", 0.0132, 0.3366, 0.8538], ["O", "4c", 0.0356, 0.6575, 0.1016], ["O", "4c", 0.0443, 0.8658, 0.8116], ["O", "4c", 0.0669, 0.1319, 0.0991], ["O", "4c", 0.0732, 0.2731, 0.4307], ["O", "4c", 0.0778, 0.7592, 0.4444], ["O", "4c", 0.0967, 0.1939, 0.823], ["O", "4c", 0.1139, 0.8183, 0.0203], ["O", "4c", 0.1344, 0.5819, 0.7304], ["O", "4c", 0.1479, 0.2227, 0.3695], ["O", "4c", 0.1519, 0.7395, 0.3828], ["O", "4c", 0.1575, 0.4089, 0.0602], ["O", "4c", 0.1938, 0.7643, 0.9525], ["O", "4c", 0.1997, 0.9244, 0.6181], ["O", "4c", 0.1992, 0.3426, 0.8296], ["O", "4c", 0.2295, 0.7376, 0.3308], ["O", "4c", 0.232, 0.2197, 0.3066]], "relaxed_in": "r²SCAN", "starting_structure": "a guess, made by putting other elements into another crystal's structure, and relaxing or resizing it with learned potentials"}, "ground_state": {"method": "r²SCAN", "program": "our DFT code", "energy_above_hull_meV_per_atom": 0, "magnetic_order": "none"}, "notes_on_the_results": {"notes": ["Aligned by the mean electrostatic potential, HSE06's valence-band top lies 0.54 eV below r²SCAN's, and its conduction-band bottom 0.29 eV above r²SCAN's, whose gap is 3.03 eV with the supercell's settings. These values leave out spin–orbit coupling, which narrows the ground state's gap by 0.38 eV. Unless it is said below, a deep level stays put while those edges move, so its depth changes by that edge's shift.", "At a charge of −1, it has 1 Se at 1.71 Å, where O had 1 Se at 1.66 Å. At a charge of 0, with one unpaired electron and 40% of the atoms' spin on one N, it has 1 Se at 1.75 Å and 1 Bi at 2.41 Å, where O had 1 Se at 1.66 Å, and lies 0.3 Å off the site. At a charge of +1, it has 1 Se at 1.78 Å and 1 Bi at 2.19 Å, where O had 1 Se at 1.66 Å, and lies 0.5 Å off the site.", "By these energies the crystal can't form from O₂ at 1000 K and 1 bar (−1.10 eV for O), so the growth that needs the least of that gas is taken, whether or not it is the best.", "At a charge of 0 the defect can capture an electron from the conduction-band bottom, which frees 2.62 eV. The atoms then move, by 3.2 amu^½ Å in mass-weighted distance, and give 0.75 eV to phonons, so the emission peaks at 1.87 eV. Of that relaxation, 0.24 eV is the correction for the cell's size, mostly for the ions' polarisation beyond it. The motion and its forces are only those within the cell. By the forces that set off that motion, the phonons' mean energy is 59 meV, and so the Huang–Rhys factor is 13. That makes the band 0.50 eV wide at half its height in the cold, and 0.55 eV at 300 K. The two states' parabolas cross 1.2 eV up, which is the classical barrier to capture without light. Any error in HSE06's gap passes into these energies. Stiff modes rule the phonons' mean energy, so the Huang–Rhys factor is a lower bound. The electron is taken from its band's edge, though by this method it first traps itself in this crystal, by 1.32 eV, which would lower the zero-phonon line by as much. In our tests in GaN, this method's emission peaks were 0.15 to 0.9 eV too low.", "The charge 0 is stable by only 0.05 eV, which is within this method's error, so it may not be stable at all. Only the nearest neighbours are listed, so longer bonds may be left out. In such a compound of Bi, HSE06's gap may be too wide as well as too narrow, and the levels' depths err with it. The edges' error also passes into the formation energies of charged states, and of those with a shallow or localised carrier.", "The remaining notes are on the crystal's structure and ground state.", "The ground state's band edges weren't searched for again with spin–orbit coupling, so its gap with that may be too wide.", "Without spin–orbit coupling, a wide gap in r²SCAN of an oxide of Bi is typically within about 10% of the measured edge of absorption."]}, "run_times": {"this_property": ["Our DFT code, r²SCAN single point (55 atoms, 60 k-points): 39 s on 16 vCPUs (AMD EPYC).", "Our DFT code, HSE06 single point with band energies (55 atoms, 15 k-points, bands at 3 k-points): 7.6 min on 32 vCPUs (AMD EPYC).", "Our DFT code, r²SCAN single point with band energies (55 atoms, 25 k-points, bands at 4 k-points): 28 s on 16 vCPUs (AMD EPYC).", "Our DFT code, r²SCAN DFPT Γ-point phonons, permittivity and Born charges with their ground state (55 atoms, 15 k-points, further k-points of its own for the field's response): 10 min on 16 vCPUs (AMD EPYC).", "Our DFT code, r²SCAN DFPT Γ-point phonons with their ground state (55 atoms, 60 k-points): 51 min on 16 vCPUs (AMD EPYC).", "pydefect, finite-size charge corrections, 19 runs: 2 to 4 s each on 4 vCPUs, summing to 48 s.", "Its runs, timed or not, include those on the perfect crystal, and any on an element, but not those behind its hull of competing phases."]}}